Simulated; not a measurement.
{"formula": "K2Pt", "space_group": "Fm-3m", "property": "Seebeck coefficient against doping and temperature", "of": {"carriers": "electrons"}, "method": {"name": "Boltzmann equation at a constant relaxation time, on r²SCAN's bands with spin–orbit coupling", "program": "The DFT code and BoltzTraP2 26.3.1", "known_error": "In our only tests with gaps over 1 eV in r²SCAN, on three oxides and TiCoSb, whose gaps reach 2.2 eV, it fell short of all 14 measured coefficients, typically by a third."}, "notes": ["BoltzTraP2 interpolated the bands from 68 k-points that symmetry leaves distinct, and misses further points near the edges by about 1 meV.", "In an intermetallic compound of a transition metal, HSE06 can make the gap far too wide.", "Each mass is that of one parabolic band with as many electrons and the same conductivity or Seebeck coefficient. Those are of the electrons alone, and count the undoped crystal's own among them.", "While one sign of carrier conducts, the coefficient depends on how the relaxation time changes with energy, and not on its length. The second set of values has scattering in proportion to the density of states, which in doped crystals missed measurements by more, nearly always falling short, and sometimes had the wrong sign.", "Doping only moves the Fermi level in the static crystal's bands, which is crude at 10²¹ per cm³. Phonon drag and polarons are left out, and whether the crystal can be so doped or so heated isn't calculated.", "The remaining notes are on the crystal's structure and ground state.", "In an intermetallic compound, boride, carbide or silicide of a transition metal, the gap in r²SCAN can be too wide as well as too narrow.", "With spin–orbit coupling a gap in r²SCAN is usually too narrow, so it needn't be nearer the real one than the gap without."], "caution": "Some of these results are doubtful; see the notes after them.", "structure": {"cell": {"a": 7.547}, "sites": [["K", "8c", 0.25, 0.25, 0.25], ["Pt", "4a", 0, 0, 0]], "relaxed_in": "r²SCAN", "starting_structure": "a calculated one from the Materials Project"}, "values": {"net_doping_per_cm3": [1e+18, 1e+19, 1e+20, 1e+21], "seebeck_coefficient_microvolt_per_K": {"300 K": [-526, -329, -149, -42], "600 K": [-619, -421, -230, -86], "900 K": [-621, -479, -287, -125]}, "seebeck_coefficient_with_scattering_by_density_of_states_microvolt_per_K": {"300 K": [-474, -279, -108, -14], "600 K": [-564, -366, -177, -32], "900 K": [-564, -415, -222, -55]}, "conductivity_over_relaxation_time_1e18_per_ohm_m_s": {"300 K": [0.054, 0.54, 5.3, 45], "600 K": [0.051, 0.51, 5.0, 43], "900 K": [0.085, 0.48, 4.6, 40]}, "undoped_seebeck_coefficient_microvolt_per_K": {"900 K": -647}, "undoped_seebeck_coefficient_with_scattering_by_density_of_states_microvolt_per_K": {"900 K": -599}, "undoped_conductivity_over_relaxation_time_1e18_per_ohm_m_s": {"900 K": 0.057}, "undoped_carriers_of_each_sign_per_cm3": {"900 K": 1.2e+18}, "fermi_level_above_the_conduction_band_bottom_eV": {"300 K": [-0.09, -0.03, 0.05, 0.25], "600 K": [-0.24, -0.12, 0.01, 0.24], "900 K": [-0.37, -0.24, -0.05, 0.21]}, "conductivity_mass_in_electron_masses": {"300 K": [0.52, 0.52, 0.53, 0.63], "600 K": [0.55, 0.56, 0.56, 0.65], "900 K": [0.6, 0.6, 0.61, 0.7]}, "seebeck_mass_in_electron_masses": {"300 K": [1.3, 1.3, 1.3, 1.4], "600 K": [1.3, 1.3, 1.3, 1.5], "900 K": [1.4, 1.4, 1.4, 1.6]}, "highest_power_factor_over_relaxation_time_1e10_W_per_m_K2_s": {"300 K": 12, "600 K": 33, "900 K": 63}, "doping_at_that_power_factor_per_cm3": {"300 K": 1e+20, "600 K": 4e+20, "900 K": 1e+21}, "seebeck_coefficient_at_that_power_factor_microvolt_per_K": {"300 K": -136, "600 K": -125, "900 K": -125}, "gap_of_these_bands_eV": 1.13}, "ground_state": {"method": "r²SCAN", "program": "dft", "energy_above_hull_meV_per_atom": 139, "magnetic_order": "none"}, "notes_on_the_results": {"notes": ["The undoped crystal's own electrons and holes change the coefficient by 10 μV/K or more up to 10¹⁸ per cm³ at 900 K, and the second set's often at heavier doping and lower temperature too. Those values hang on the gap, and on giving electrons and holes the same relaxation time. HSE06 gives these bands a gap of 1.79 eV.", "The bands have a gap of 1.13 eV, against a gap of 1.57 eV without spin–orbit coupling.", "Within 0.3 eV of their bottom, the conduction bands have minima at L (4 valleys). Valleys with a barrier of under 15 meV between them count as one.", "The undoped values hang on the gap, and the coefficient above all on the assumption that electrons and holes have the same relaxation time. At 300 and 600 K the gap is too wide for the sums to give them.", "The highest power factor is sought among the dopings of 10¹⁷ to 10²¹ per cm³ that give the coefficient the carriers' own sign, and leave the Fermi level within 0.5 eV of the gap. At 900 K it is still rising at one of those limits.", "The remaining notes are on the crystal's structure and ground state.", "An estimate puts this formula's other structure higher. It rests on a stored DFT result in the DFT code's r²SCAN+rVV10, shifted by a fit to the scale of the DFT code's r²SCAN. Only the shift depends on a structure that a learned potential relaxed."]}, "run_times": {"this_property": ["r²SCAN+SOC single point with band energies, 3 runs (3 atoms, 5×5×5 k-mesh): from 11 s (bands at 20 k-points) to 18 s (bands at 58 k-points) on 4 vCPUs (Intel Xeon), summing to 41 s.", "BoltzTraP2, band interpolation and Boltzmann transport (3 atoms, 5 bands, 68 irreducible k-points): 7 s on 4 vCPUs (AMD EPYC).", "BoltzTraP2, band interpolation and search for valleys (3 atoms, 5 bands, 68 irreducible k-points): 3 s on 4 vCPUs (AMD EPYC).", "Together these used 3.4 vCPU-minutes."]}}